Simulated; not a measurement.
{"formula": "ScS", "space_group": "Fm-3m", "property": "optical response and colour of a metal", "method": {"name": "r²SCAN", "program": "dft", "known_error": "In our tests on 21 metals, its reflectance near 633 nm missed the measured one by 4 percentage points in the median, but by 19 to 28 in copper, TiN and AuAl₂, and in an earlier test by 38 in VN."}, "notes": ["The spectrum is that of independent particles, without local fields or spin–orbit coupling. The free electrons' damping isn't calculated, but taken as 0.1 eV. The transitions between bands are smeared by 0.1 eV, and their lifetimes, which would smooth peaks and dips, are left out.", "A reflectance is a flat surface's at normal incidence, and the colour is that of its mirror reflection in daylight. They and ε are means over polarisations. The film is free-standing and has that mean ε, and the sunlight is AM1.5G. The sphere is far smaller than the wavelength, and a value for a range is a mean over photon energy. The dip is the lowest clear local minimum from 390 to 750 nm, and its place is only rough.", "The lowest plasmon is taken as the first energy at which ε₁ rises through zero with an ε₂ under 2, or under 5 if that zero is sharp. The strongest peak of energy loss can lie far higher.", "The remaining notes are on the crystal's structure and ground state.", "A real form can lie above another if it is made at high pressure or temperature. DFT can also misrank two forms, as r²SCAN puts rutile above anatase, and hcp Co above bcc."], "caution": "The crystal's structure or ground state is in some doubt; see the notes after the results.", "values": {"unscreened_plasma_energy_of_free_electrons_eV": 6.7, "lowest_plasmon_eV": 2.85, "interband_onset_eV": null, "width_of_clear_window_above_plasmon_eV": 0.77, "reflectance_percent": {"450 nm": 31, "550 nm": 67, "633 nm": 78, "650 nm": 80}, "permittivity_at_633_nm": {"ε1": -5.9, "ε2": 2.2}, "dip_in_reflectance": {"wavelength_nm": 400, "reflectance_percent": 2}, "interband_ε2": {"0.5 eV": 3.4, "0.75 eV": 1.7, "1 eV": 1.3, "1.25 eV": 1.3, "1.5 eV": 1.3, "2 eV": 1.7, "3 eV": 0.49, "5 eV": 4.5}, "plasmonic_quality_−ε1/ε2_at_633_nm": 2.7, "colour_CIELAB": {"L*": 86, "a*": -5, "b*": 38, "C*": 38}, "sunlight_absorbed_by_an_opaque_piece_percent": 25, "daylight_through_a_10_nm_film_percent": 77, "absorption_of_a_small_sphere_in_water_um2_per_um3": {"400 to 700 nm": 58, "700 to 1350 nm": 3.3}, "mean_interband_ε2_from_800_to_2500_nm": 1.6}, "structure": {"cell": {"a": 5.209}, "sites": [["Sc", "4a", 0, 0, 0], ["S", "4b", 0.5, 0.5, 0.5]], "relaxed_in": "r²SCAN", "starting_structure": "a calculated one from the Materials Project"}, "ground_state": {"method": "r²SCAN", "program": "dft", "energy_above_hull_meV_per_atom": 16, "magnetic_order": "none"}, "notes_on_the_results": {"notes": ["With the transitions between bands, the lowest plasmon lies at 2.85 eV, where the mean ε₁ rises through zero and ε₂, with the free electrons' part, is 0.88.", "Up to 8 eV, the mean ε₂ of the transitions between bands has local peaks of 1.7 at 2.0 eV and 8.3 at 5.8 eV. It is already over 1 at 0.3 eV, the lowest energy that is looked at, so no onset is given. But it falls under 1 higher up. Counting only energies below 5 eV, it stays there longest from 2.63 eV, and that stretch ends at 3.62 eV. It stays under 1 from the plasmon up to 3.62 eV, which is a clear window of 0.77 eV.", "Between 0.5 and 5 eV, a small sphere of it in water absorbs with its most prominent peak at 2.29 eV, where its cross-section for each volume is 132 μm² per μm³ and ε is −3.2 + 1.8i. The sphere's plasmon needs ε₁ near −3.5 and a small ε₂.", "The remaining notes are on the crystal's structure and ground state.", "The crystal lies 16 meV per atom above another structure of this formula, one built by analogy with a form of ScTe, in space group P6_3/mmc."]}, "run_times": {"this_property": ["r²SCAN single point with independent-particle optics (2 atoms, 12×12×12 k-mesh, 17 empty bands): 9 s on 4 vCPUs (AMD EPYC)."]}}